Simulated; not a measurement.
{"formula": "Ti2AlN", "space_group": "R3m", "property": "plasma frequency and Fermi velocity", "method": {"name": "r²SCAN", "program": "The DFT code and BoltzTraP2 26.3.1", "known_error": "In our tests on 28 metals, its plasma frequencies missed the measured ones by 13% in the median and were mostly too high, most of all in the magnets Fe and FeSn, at 1.7 and 2.6 times the measured."}, "notes": ["BoltzTraP2 interpolated the bands from 438 irreducible k-points. The sums over the Fermi surface are at 300 K, without spin–orbit coupling. The plasma frequency is Drude's, unscreened. All electrons are taken to have one mean free path λ, which isn't calculated. Correlations that make electrons heavier are left out."], "caution": "The crystal's structure or ground state is in some doubt; see the notes after the results.", "structure": {"cell": {"a": 2.968, "c": 20.575}, "sites": [["Ti", "3a", 0, 0, 0], ["Ti", "3a", 0, 0, 0.2196], ["Al", "3a", 0, 0, 0.4425], ["N", "3a", 0, 0, 0.6105]], "relaxed_in": "r²SCAN", "starting_structure": "a calculated one from the Alexandria database"}, "values": {"plasma_frequency_eV": 3.89, "rms_fermi_velocity_1e5_m_per_s": 4.19, "resistivity_times_mean_free_path_1e-16_ohm_m2": 14.2, "lowest_plasma_frequency_eV": 2.92, "highest_plasma_frequency_eV": 4.29, "resistivity_times_mean_free_path_along_best_axis_1e-16_ohm_m2": 12.6, "resistivity_times_mean_free_path_along_worst_axis_1e-16_ohm_m2": 19.3}, "ground_state": {"method": "r²SCAN", "program": "dft", "energy_above_hull_meV_per_atom": 25, "magnetic_order": "none"}, "notes_on_the_results": {"notes": ["The plasma frequency is 4.29 eV in the ab plane and 2.92 along c, with a root mean square of 3.89.", "The resistivity times λ is 12.6 × 10⁻¹⁶ Ω m² in the ab plane and 19.3 along c, with a harmonic mean of 14.2.", "The remaining notes are on the crystal's structure and ground state.", "The crystal lies 25 meV per atom above another structure of this formula, one from the Materials Project in space group P6_3/mmc."]}, "run_times": {"this_property": ["r²SCAN single point with band energies, 3 runs (4 atoms, 1,024 k-points): from 9 s (bands at 169 k-points) to 11 s (bands at 438 k-points) on 4 vCPUs (AMD EPYC), summing to 29 s.", "BoltzTraP2, band interpolation and Boltzmann transport, 2 runs (4 atoms, 3 bands): 5 s (169 irreducible k-points) and 5 s (438 irreducible k-points) on 4 vCPUs (AMD EPYC).", "Together these used 2.6 vCPU-minutes."]}}